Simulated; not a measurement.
{"formula": "Ba3La2UP6", "space_group": "C2/m", "property": "effective masses", "method": {"name": "r²SCAN+rVV10 without spin–orbit coupling or phonons, as the bare bands' conductivity masses, averaged over each edge's carriers at 300 K", "program": "The DFT code and BoltzTraP2 26.3.1"}, "notes": ["A carrier's mass is the harmonic mean over directions.", "The distance to the next band is the least at one k-point, among the states within 0.1 eV of the edge.", "In reality an actinide's 5f bands are much changed by spin–orbit coupling and by correlation, which are left out, so the figures for any edge that is made of them are only a rough guide.", "Coordinates of k are in the reciprocal axes of the conventional cell."], "caution": "Some of these results are doubtful; see the notes after them.", "structure": {"cell": {"a": 7.464, "b": 12.911, "c": 7.718, "beta": 108.8}, "sites": [["Ba", "2a", 0, 0, 0], ["Ba", "4g", 0, 0.3291, 0], ["La", "4h", 0, 0.166, 0.5], ["U", "2d", 0, 0.5, 0.5], ["P", "4i", 0.2671, 0, 0.7083], ["P", "8j", 0.2206, 0.3481, 0.7067]], "relaxed_in": "r²SCAN+rVV10", "starting_structure": "a calculated one from the Alexandria database"}, "values": {"electron_mass_mₑ": 7.2, "electron_masses_by_direction_mₑ": {"along b": 6.4, "at 4° from a": 7.0, "at 4° from the normal to the ab plane": 8.5}, "electron_density_of_states_mass_mₑ": 8.1, "effective_density_of_conduction_states_at_300_K_per_cm3": 5.8e+20, "conduction_bottom_at": "near k = (0.63, 0, −0.33)", "distance_to_the_next_conduction_band_eV": 0.01, "hole_mass_mₑ": 1.5, "hole_masses_by_direction_mₑ": {"at 7° from a": 1.2, "at 7° from the normal to the ab plane": 1.7, "along b": 1.7}, "hole_density_of_states_mass_mₑ": 2.8, "effective_density_of_valence_states_at_300_K_per_cm3": 1.2e+20, "valence_top_at": "near k = (0.15, 1, 0.35)", "distance_to_the_next_valence_band_eV": 0.08}, "ground_state": {"method": "r²SCAN+rVV10", "program": "dft", "energy_above_hull_meV_per_atom": 43, "magnetic_order": "none"}, "notes_on_the_results": {"notes": ["HSE06 puts the conduction bottom at zone-boundary point k = (0, 1, 0), so the electrons' masses may differ from these.", "The remaining notes are on the crystal's structure and ground state.", "At its size, the gap in r²SCAN+rVV10 is typically 20 to 40% too narrow, by our tests, and can be under half the real one."], "on_the_method": {"known_error": "We have no test on bands as narrow as its electrons', whose masses depend strongly on the functional, and whose real carriers often hop as small polarons."}}, "run_times": {"this_property": ["r²SCAN+rVV10 single point with band energies, 6 runs (12 atoms, 80 k-points): from 10 s (bands at 279 k-points) to 37 s (bands at 320 k-points) on 16 vCPUs, summing to 2.1 min.", "r²SCAN+rVV10 single point with band energies (12 atoms, 80 k-points, bands at 1 k-point): 30 s on 4 vCPUs (Intel Xeon).", "BoltzTraP2, band interpolation and Boltzmann transport (12 atoms, 11 bands, 585 irreducible k-points): 32 s on 4 vCPUs (AMD EPYC).", "Together these used 38 vCPU-minutes."]}}